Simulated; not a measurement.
{"step": "TaNCl2* + H* → TaNCl* + HCl*", "face": "ε-TaN(10-11)", "about": "Part of a network of reactions for the thermal atomic layer deposition of TaN on itself. The slab was cut from the crystal at rev-vdW-DF2's lattice (a = 5.210, c = 2.913 Å), and is 9.2 Å thick, with its lowest 58% of atoms held and N outermost. In rev-vdW-DF2 it had the lowest surface energy of 12 endings with the film's own formula, of 4 low-index faces that aren't polar, each in its smallest cell. In rev-vdW-DF2's tests of this slab with Cl, CO and an adatom, a finer k-mesh than the energies' moved an energy of adsorption by up to 0.02 eV (0.7%), a wider cell (where the site was the same) by 0.006 eV (0.3%), and more held layers by 0.03 eV (1.1%), where the percentages are of those energies' mean size. Vibrations are taken on a rigid slab, so by the reduced mass the stretch of a bond to one of its N, other than H's, can be a quarter or more too low. The film is taken to be this form of the crystal, though it may grow in another, or be amorphous.", "method": "Plane-wave PAW DFT in our DFT code. rev-vdW-DF2 made the structures and vibrations, from starts that learned potentials proposed, and r²SCAN+rVV10, optB88-vdW and RPBE are single points on those structures. optB88-vdW is close kin to rev-vdW-DF2, so their agreement shows little, and RPBE has no dispersion, so it binds large fragments too weakly. A star marks what is adsorbed. Each fragment is alone in its cell on a clean face, where a film that grows is crowded and rough. Energies are electronic, with no zero-point energy unless they say so. The slab is Ta48N48, with its lowest 56 atoms held, in a cell of 1.12 nm² by 25 Å, with a dipole correction. Its k-mesh is 2×2 shifted for structures and 3×3 shifted for energies, which are extrapolated from a Gaussian smearing of 0.2 eV. Each energy had a search for lower electronic states. rev-vdW-DF2's also tested for a magnet, and the other methods have spin only where it found one. Wavenumbers are with the slab held still, so by the reduced mass the stretch of a bond to one of its atoms is too low, by up to about half where that atom is much the lighter. Reactants and products are each at their lowest found, and apart, from runs that aren't among those timed here. Atoms count as bonded within 1.22 times the sum of their covalent radii plus 0.1 Å, and hollows of different stacking aren't told apart.", "search": "The learned potential PET-MAD began 36 scans and 80 guesses with the bonds half made, and refined the lowest. Another learned potential climbed from 32 copies of the lowest tops. DFT tried 1 of the lowest paths, and a lower one may exist. Moves between sites and conformers are taken to be faster than the step. One calculator jumped between all these structures, which is the likely cause of any warning on its trajectory's energy.", "known_errors": ["Against 15 barriers of small molecules on Ru, Rh, Ir and NiAl, derived from measurements (three are those of functionals that match molecular beams, one of them RPBE), the mean absolute error was 0.41 eV (46% of the mean size) in rev-vdW-DF2, 0.50 (55%) in r²SCAN+rVV10, 0.35 (39%) in optB88-vdW and 0.16 (18%) in RPBE. On average rev-vdW-DF2 put the 7 from the gas 0.56 eV (77%) too low, the 5 splittings on the surface 0.29 eV (31%) too low and the 3 recombinations 0.28 eV (22%) too high. In rev-vdW-DF2, 29 differences between them of over 0.2 eV (0.87 on average) were 58% off, and 86% had the right sign. So rev-vdW-DF2 missed our pass mark (0.2 eV and 25%, with differences under 50% off and 85% right in sign). RPBE met it. Trends between faces are barely tested. No measured case had a halogen, a precursor or a large ligand, or was on Mo or a silicide.", "In all 26 whole reactions that were checked against tabulated enthalpies (of metal halides, carbonyls and RuO₄), all four methods put the way from the gaseous precursor to the film too far uphill, by a mean 1.6 to 1.9 eV a molecule (47% to 57% of the mean size). Their spread doesn't show this error, and how it's shared among the steps is unknown.", "A random 162 steps were searched again on PET-MAD alone, about three times as hard and from another seed. In rev-vdW-DF2 its top was over 0.1 eV lower (about 14% of a typical barrier) in 24, and that much higher in 11. Only 10 of the lower ones were converged saddles that lead to the products, and those were at most 0.5 eV lower.", "As a test of the program alone, VASP made r²SCAN+rVV10 single points on the same structures for 1099 steps of smaller fragments without spin. Its barriers differed from our DFT code's by a mean 0.004 eV (0.6% of their mean size), and by at most 0.03."], "outcome": "On the lowest proposed path DFT couldn't converge this step's saddle, so the barrier is only an estimate, which may be too high or too low. The top is no stationary point: DFT relaxed it with its reacting coordinates held where PET-MAD's path was highest, and with springs on any other bond within the adsorbate that was about to part. ", "in_rev-vdW-DF2": {"apart": {"TaNCl2*": "Ta to 1 N and 4 Ta; Cl to 1 Ta; N to 2 Ta", "H*": "H to 2 Ta", "TaNCl*": "Ta to 2 N and 4 Ta; N to 2 Ta"}, "at_the_top": {"bonds_to_the_slab_Å": {"Ta1–N(s)": [1.96, 2.08], "Ta1–Ta(s)": [2.87, 3.01, 3.04, 3.34], "Cl2–Ta(s)": [2.56], "N4–Ta(s)": [2.12, 2.23], "H5–N(s)": [1.11], "H5–Ta(s)": [1.95, 1.98, 2.26]}, "own_bonds_Å": {"Ta1–Cl3": 2.32, "Ta1–N4": 1.9}, "bader_charge_e": -0.35, "bader_charges_e": {"Ta1": 2.09, "Cl2": -0.67, "Cl3": -0.6, "N4": -1.39, "H5": 0.22}, "work_function_eV": {"clean": 4.28, "with_it": 4.81}, "d_band_centre_of_the_bonded_atoms_when_clean_eV": 0.92, "largest_move_of_a_slab_atom_Å": 0.26, "wavenumbers_cm-1": "89i 54 59 87 117 161 183 209 254 321 372 478 673 1511 1826"}}, "notes": ["HCl* has no energy, as it relaxed to Cl* + H*."], "run_times": ["a search for a fragment's poses with the learned potential PET-MAD (100 atoms): 369 s on 16 vCPUs (Intel Xeon).", "a search for a step's saddles with the learned potential PET-MAD (101 atoms): 2,663 s on 16 vCPUs (AMD EPYC).", "rev-vdW-DF2 search for a saddle and its ends in our DFT code, with the learned potential PET-MAD choosing the steps (101 atoms): 2,296 s on 16 vCPUs (Intel Xeon).", "rev-vdW-DF2 relaxation of a slab in our DFT code (96 atoms): 72 s on 16 vCPUs (AMD EPYC).", "rev-vdW-DF2 single point on a slab in our DFT code, with a search for lower electronic states, 3 runs (96 to 101 atoms): 51 to 1,562 s each on 16 vCPUs (Intel Xeon).", "r²SCAN+rVV10 single point on a slab in our DFT code, with a search for lower electronic states, 2 runs (96 to 101 atoms): 218 to 514 s each on 16 vCPUs (AMD EPYC, Intel Xeon).", "optB88-vdW single point on a slab in our DFT code, with a search for lower electronic states, 2 runs (96 to 101 atoms): 78 to 88 s each on 16 vCPUs (AMD EPYC).", "RPBE single point on a slab in our DFT code, with a search for lower electronic states, 2 runs (96 to 101 atoms): 72 to 153 s each on 16 vCPUs (AMD EPYC, Intel Xeon).", "searches for saddles and their ends with a learned potential, and not DFT (101 atoms): 28 s on one shared H100.", "rev-vdW-DF2 force constants of an adsorbate by finite differences in our DFT code (101 atoms): 798 s on 16 vCPUs (AMD EPYC)."]}